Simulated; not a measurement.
{"formula": "ZrNb3C4", "space_group": "R-3m", "property": "optical response and colour of a metal", "method": {"name": "r²SCAN", "program": "dft", "known_error": "In our tests on 21 metals, its reflectance near 633 nm missed the measured one by 4 percentage points in the median, but by 19 to 28 in copper, TiN and AuAl₂, and in an earlier test by 38 in VN."}, "notes": ["The spectrum is that of independent particles, without local fields or spin–orbit coupling. The free electrons' damping isn't calculated, but taken as 0.1 eV. The transitions between bands are smeared by 0.1 eV, and their lifetimes, which would smooth peaks and dips, are left out.", "A reflectance is a flat surface's at normal incidence, and the colour is that of its mirror reflection in daylight. They and ε are means over polarisations. The film is free-standing and has that mean ε, and the sunlight is AM1.5G. The sphere is far smaller than the wavelength, and a value for a range is a mean over photon energy. The dip is the lowest clear local minimum from 390 to 750 nm, and its place is only rough.", "The lowest plasmon is taken as the first energy at which ε₁ rises through zero with an ε₂ under 2, or under 5 if that zero is sharp. The strongest peak of energy loss can lie far higher. Over 8 eV ε₁ often grazes zero, so the plasmon can be many eV wide, and another zero could have counted. Its energy hasn't been tested against measurement."], "values": {"unscreened_plasma_energy_of_free_electrons_eV": 5.58, "least_unscreened_plasma_energy_over_polarisations_eV": 5.34, "polarisation_of_plasmon_and_onset": "none, as they are those of the mean ε", "lowest_plasmon_eV": 17.9, "interband_onset_eV": null, "reflectance_percent": {"450 nm": 33, "550 nm": 34, "633 nm": 43, "650 nm": 45}, "permittivity_at_633_nm": {"ε1": -0.88, "ε2": 9.0}, "dip_in_reflectance": {"wavelength_nm": 490, "reflectance_percent": 31}, "interband_ε2": {"0.5 eV": 94, "0.75 eV": 28, "1 eV": 17, "1.25 eV": 14, "1.5 eV": 12, "2 eV": 8.5, "3 eV": 8.9, "5 eV": 12}, "plasmonic_quality_−ε1/ε2_at_633_nm": 0.1, "colour_CIELAB": {"L*": 66, "a*": 7, "b*": 4, "C*": 8}, "sunlight_absorbed_by_an_opaque_piece_percent": 43, "daylight_through_a_10_nm_film_percent": 46, "width_of_hyperbolic_range_eV": 0.0, "absorption_of_a_small_sphere_in_water_um2_per_um3": {"400 to 700 nm": 17, "700 to 1350 nm": 8.0}, "mean_interband_ε2_from_800_to_2500_nm": 25}, "structure": {"cell": {"a": 3.205, "c": 31.448}, "sites": [["Zr", "3a", 0, 0, 0], ["Nb", "3b", 0, 0, 0.5], ["Nb", "6c", 0, 0, 0.2482], ["C", "6c", 0, 0, 0.1259], ["C", "6c", 0, 0, 0.3778]], "relaxed_in": "r²SCAN", "starting_structure": "a calculated one from the Materials Project"}, "ground_state": {"method": "r²SCAN", "program": "dft", "energy_above_hull_meV_per_atom": 9, "magnetic_order": "none"}, "notes_on_the_results": {"notes": ["The free electrons' plasma energy is 5.58 eV (5.7 across c and 5.3 along c). The mean ε₁ first rises through zero at 2.03 eV, but with an ε₂ of 8.8 that is too damped to count as a plasmon. The lowest zero that is sharp, or has little loss, is the plasmon at 17.90 eV.", "Up to 8 eV, the mean ε₂ of the transitions between bands has a local peak of 18 at 3.8 eV. It is already over 1 at 0.3 eV, the lowest energy that is looked at, so no onset is given. A clear window, in which it stays under 1 just above the plasmon, is looked for only where the plasmon lies under 5 eV.", "At 633 nm, depending on the polarisation, it reflects 42% across c and 45% along c, a contrast of 3 points.", "Between 0.5 and 5 eV, a small sphere of it in water absorbs with its most prominent peak at 2.01 eV, where its cross-section for each volume is 22 μm² per μm³ and ε is −1.2 + 7.9i for the polarisation that absorbs most. By 5 eV that cross-section has risen further, to 39. The sphere's plasmon needs ε₁ near −3.5 and a small ε₂.", "From 4.57 eV to 5.16 eV, ε₁ is negative for one polarisation and positive for another, and that is the widest of several such stretches. But to count as hyperbolic it has to be larger in size than ε₂ in both, and no such range is 0.05 eV wide. Within that stretch it comes nearest at 4.88 eV, where ε is 1.7 + 13i across c and −1.1 + 12i along c."]}, "run_times": {"this_property": ["r²SCAN single point with independent-particle optics (8 atoms, 784 k-points, 51 empty bands): 10 min on 4 vCPUs (AMD EPYC)."]}}